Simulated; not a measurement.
{"formula": "TbAsO4", "space_group": "I4_1/amd", "property": "electronic permittivity and Born charges", "method": {"name": "HSE06 perturbation theory, with the ions held, on the structure from r²SCAN", "program": "our DFT code", "known_error": "In our tests of HSE06 on 19 crystals without moments, the electronic permittivity was typically 2% from the measured one, and at worst 35% too low, but no tested crystal had 4f in the core."}, "notes": ["The indices and the reflectance, at normal incidence, hold well below the gap and above the vibrations, and the polarisability is by Clausius and Mossotti's relation. A single permittivity is a mean over directions, and the single index and the reflectance follow from the mean electronic permittivity. The principal indices are listed lowest first, and the birefringence is their spread.", "Tensors have x along a and y in the plane of a and b, and a Born tensor is that of the atom at its site's listed position, with a row for each direction of the field.", "The structure's stability wasn't tested in HSE06.", "The remaining notes are on the crystal's structure and ground state.", "Tb is calculated as trivalent, with its 4f electrons held in the core, so their moment and levels are left out. Its PAW file is pslibrary's, regenerated with an added f projector that was set by agreement with VASP.", "Tb's filled 4f level can really lie above the anions' bands, and narrow the gap greatly.", "The gap in r²SCAN is usually too narrow, unless a real 4f level lies inside it."], "caution": "The crystal's structure or ground state is in some doubt; see the notes after the results.", "structure": {"origin_choice": 2, "cell": {"a": 7.093, "c": 6.308}, "sites": [["Tb", "4a", 0, 0.75, 0.125], ["As", "4b", 0, 0.25, 0.375], ["O", "16h", 0, 0.069, 0.2015]], "relaxed_in": "r²SCAN", "starting_structure": "a measured one from the Crystallography Open Database"}, "values": {"electronic_permittivity": 3.22, "refractive_index": 1.79, "principal_refractive_indices": [1.757, 1.757, 1.867], "birefringence": 0.11, "reflectance_below_the_gap": 0.081, "electronic_polarisability_Å3_per_formula_unit": 8.05, "electronic_permittivity_tensor": [[3.09, 0, 0], [0, 3.09, 0], [0, 0, 3.48]], "born_charges_e": [{"site": "Tb", "mean": 4.05, "tensor": [[3.96, 0, 0], [0, 3.96, 0], [0, 0, 4.22]]}, {"site": "As", "mean": 3.61, "tensor": [[3.33, 0, 0], [0, 3.33, 0], [0, 0, 4.18]]}, {"site": "O", "mean": -1.92, "tensor": [[-1.08, 0, 0], [0, -2.57, -0.49], [0, -0.41, -2.1]]}]}, "ground_state": {"method": "r²SCAN", "program": "our DFT code", "energy_above_hull_meV_per_atom": 0, "magnetic_order_without_4f_moments": "none"}, "notes_on_the_results": {"notes": ["The remaining notes are on the crystal's structure and ground state.", "Learned potentials relaxed some other structures of this formula and put them higher, and DFT didn't calculate them, so one may still be lower."]}, "run_times": {"this_property": ["Our DFT code, HSE06 single point (12 atoms, 3×3×3 k-mesh): 18 s on 16 vCPUs (AMD EPYC).", "Our DFT code, HSE06 DFPT permittivity and Born charges with their ground state (12 atoms, 3×3×3 k-mesh): 1.8 min on 16 vCPUs (AMD EPYC).", "Together these used 33 vCPU-minutes."]}}